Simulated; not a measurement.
{"formula": "Ti6CP2", "space_group": "P-62m", "property": "optical response and colour of a metal", "method": {"name": "r²SCAN", "program": "dft", "known_error": "In our tests on 21 metals, its reflectance near 633 nm missed the measured one by 4 percentage points in the median, but by 19 to 28 in copper, TiN and AuAl₂, and in an earlier test by 38 in VN."}, "notes": ["The spectrum is that of independent particles, without local fields or spin–orbit coupling. The free electrons' damping isn't calculated, but taken as 0.1 eV. The transitions between bands are smeared by 0.1 eV, and their lifetimes, which would smooth peaks and dips, are left out.", "A reflectance is a flat surface's at normal incidence, and the colour is that of its mirror reflection in daylight. They and ε are means over polarisations. The film is free-standing and has that mean ε, and the sunlight is AM1.5G. The sphere is far smaller than the wavelength, and a value for a range is a mean over photon energy. The dip is the lowest clear local minimum from 390 to 750 nm, and its place is only rough.", "The lowest plasmon is taken as the first energy at which ε₁ rises through zero with an ε₂ under 2, or under 5 if that zero is sharp. The strongest peak of energy loss can lie far higher. Over 8 eV ε₁ often grazes zero, so the plasmon can be many eV wide, and another zero could have counted. Its energy hasn't been tested against measurement."], "values": {"unscreened_plasma_energy_of_free_electrons_eV": 1.93, "least_unscreened_plasma_energy_over_polarisations_eV": 1.77, "polarisation_of_plasmon_and_onset": "along c", "lowest_plasmon_eV": 20.14, "interband_onset_eV": null, "reflectance_percent": {"450 nm": 41, "550 nm": 59, "633 nm": 62, "650 nm": 61}, "permittivity_at_633_nm": {"ε1": -3.5, "ε2": 31}, "dip_in_reflectance": {"wavelength_nm": 460, "reflectance_percent": 41}, "interband_ε2": {"0.5 eV": 48, "0.75 eV": 49, "1 eV": 37, "1.25 eV": 41, "1.5 eV": 36, "2 eV": 30, "3 eV": 12, "5 eV": 7.8}, "plasmonic_quality_−ε1/ε2_at_633_nm": 0.11, "colour_CIELAB": {"L*": 81, "a*": 0, "b*": 16, "C*": 16}, "sunlight_absorbed_by_an_opaque_piece_percent": 42, "daylight_through_a_10_nm_film_percent": 24, "width_of_hyperbolic_range_eV": 0.0, "absorption_of_a_small_sphere_in_water_um2_per_um3": {"400 to 700 nm": 16, "700 to 1350 nm": 3.5}, "mean_interband_ε2_from_800_to_2500_nm": 42}, "structure": {"cell": {"a": 6.504, "c": 3.323}, "sites": [["Ti", "3f", 0.4019, 0, 0], ["Ti", "3g", 0.7616, 0, 0.5], ["C", "1a", 0, 0, 0], ["P", "2d", "1/3", "2/3", 0.5]], "relaxed_in": "r²SCAN", "starting_structure": "a calculated one from the Open Quantum Materials Database"}, "ground_state": {"method": "r²SCAN", "program": "dft", "energy_above_hull_meV_per_atom": 75, "magnetic_order": "none"}, "notes_on_the_results": {"notes": ["The free electrons' plasma energy is 1.93 eV (1.8 across c and 2.2 along c). The plasmon is given for light polarised along c, where the crystal conducts best. That polarisation's ε₁ first rises through zero at 0.29 eV, but with an ε₂ of 81 that is too damped to count as a plasmon. The lowest zero that is sharp, or has little loss, is the plasmon at 20.14 eV.", "Up to 8 eV, the mean ε₂ of the transitions between bands has local peaks of 18 at 4.2 eV and 13 at 5.7 eV. For light polarised along c, the ε₂ of the transitions between bands is already over 1 at 0.3 eV, the lowest energy that is looked at, so no onset is given. A clear window, in which it stays under 1 just above the plasmon, is looked for only where the plasmon lies under 5 eV.", "Between 0.5 and 5 eV, a small sphere of it in water absorbs with its most prominent peak at 4.60 eV, where its cross-section for each volume is 67 μm² per μm³ and ε is −2.1 + 6.4i for the polarisation that absorbs most. The sphere's plasmon needs ε₁ near −3.5 and a small ε₂.", "From 1.64 eV to 1.77 eV, ε₁ is negative for one polarisation and positive for another, and that is the widest of several such stretches. But to count as hyperbolic it has to be larger in size than ε₂ in both, and no such range is 0.05 eV wide. Within that stretch it comes nearest at 1.68 eV, where ε is −1.0 + 33i across c and 4.9 + 30i along c."]}, "run_times": {"this_property": ["r²SCAN single point with independent-particle optics (9 atoms, 637 k-points, 113 bands, k·p interpolation between the k-points): 2.1 min on 4 vCPUs (Intel Xeon)."]}}